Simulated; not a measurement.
{"formula": "Ti3AgC", "space_group": "Cmcm", "property": "electric field gradients and quadrupole couplings", "method": {"name": "r²SCAN", "program": "dft", "known_error": "In our tests on 74 crystals, 83 quadrupole couplings of various elements lay typically 10% from the measured ones, and within 25% four times in five, though small ones can be far off."}, "notes": ["The gradients are for atoms at rest. Vzz is the tensor's principal value of largest size. A coupling is the size of eQVzz/h, for the isotope's tabulated quadrupole moment Q (Stone, IAEA, INDC(NDS)-0833, 2021). A site's number counts its element's sites in the structure's order."], "caution": "Some of these results are doubtful; see the notes after them.", "structure": {"cell": {"a": 3.091, "b": 11.326, "c": 8.426}, "sites": [["Ti", "4c", 0, 0.0394, 0.25], ["Ti", "8f", 0, 0.3803, 0.048], ["Ag", "4c", 0, 0.7454, 0.25], ["C", "4a", 0, 0, 0]], "relaxed_in": "r²SCAN", "starting_structure": "a guess, made by putting other elements into a known structure and scaling its cell"}, "values": {"sites": {"Ti1": {"Vzz_1e21_V_per_m2": -6.96, "asymmetry": 0.72, "Vzz_axis": "along c (towards a neighbouring C)", "isotope": "49Ti", "quadrupole_coupling_size_MHz": 41.6, "highest_NQR_line_MHz": 8.41}, "Ti2": {"Vzz_1e21_V_per_m2": 3.77, "asymmetry": 0.22, "Vzz_axis": "at 89° to its shortest bond (to C)", "isotope": "49Ti", "quadrupole_coupling_size_MHz": 22.5, "highest_NQR_line_MHz": 4.8}, "Ag": {"Vzz_1e21_V_per_m2": 5.85, "asymmetry": 0.07}, "C": {"Vzz_1e21_V_per_m2": 0.33, "asymmetry": 0.3}}}, "ground_state": {"method": "r²SCAN", "program": "dft", "energy_above_hull_meV_per_atom": 56, "magnetic_order": "none"}, "notes_on_the_results": {"notes": ["At Ag and C, a coarser mesh of k-points may change the gradient by up to a quarter, or by 0.04 × 10²¹ V/m² where it is small."]}, "run_times": {"this_property": ["r²SCAN single point with electric field gradients, 2 runs (10 atoms): 11 s (2,880 k-points) and 22 s (1,500 k-points) on 16 vCPUs."]}}